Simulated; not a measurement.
{"formula": "Mn3Fe5", "space_group": "Cmmm", "property": "plasma frequency and Fermi velocity", "method": {"name": "r²SCAN", "program": "The DFT code and BoltzTraP2 26.3.1", "known_error": "In our tests on 28 metals, its plasma frequencies missed the measured ones by 13% in the median and were mostly too high, most of all in the magnets Fe and FeSn, at 1.7 and 2.6 times the measured."}, "notes": ["BoltzTraP2 interpolated the bands from 844 irreducible k-points. The sums over the Fermi surface are at 300 K, without spin–orbit coupling. The plasma frequency is Drude's, unscreened. All electrons are taken to have one mean free path λ, which isn't calculated. Correlations that make electrons heavier are left out.", "These are the figures of the magnetic order that is given, and can change much with that order.", "The remaining notes are on the crystal's structure and ground state.", "r²SCAN puts the magnetic metals Cr, Fe and Co too low in energy beside many of their compounds, so one that has been made can seem unstable, most of all where that element is among its competing phases.", "r²SCAN can give a metal moments that are too large, or that the real one lacks, and can choose the wrong order.", "r²SCAN's large moments on Mn made several metals' volumes over 5% too large in our tests."], "caution": "The crystal's structure or ground state is in some doubt; see the notes after the results.", "values": {"plasma_frequency_eV": 3.62, "rms_fermi_velocity_1e5_m_per_s": 3.13, "resistivity_times_mean_free_path_1e-16_ohm_m2": 12.9, "lowest_plasma_frequency_eV": 3.15, "highest_plasma_frequency_eV": 4.25, "resistivity_times_mean_free_path_along_best_axis_1e-16_ohm_m2": 9.06, "resistivity_times_mean_free_path_along_worst_axis_1e-16_ohm_m2": 17.6, "spin_polarisation_of_current_percent": -10}, "structure": {"cell": {"a": 7.966, "b": 8.199, "c": 3.022}, "sites": [["Mn", "2a", 0, 0, 0], ["Mn", "4h", 0.2468, 0, 0.5], ["Fe", "2b", 0.5, 0, 0], ["Fe", "4e", 0.25, 0.25, 0], ["Fe", "4j", 0, 0.2588, 0.5]], "relaxed_in": "r²SCAN", "starting_structure": "a calculated one from the Alexandria database"}, "ground_state": {"method": "r²SCAN", "program": "dft", "energy_above_hull_meV_per_atom": 83, "magnetic_order": "ferrimagnetic"}, "notes_on_the_results": {"notes": ["The plasma frequency is 4.25 eV along c, 3.37 along a and 3.15 along b, with a root mean square of 3.62.", "The resistivity times λ is 9.06 × 10⁻¹⁶ Ω m² along c, 15.4 along a and 17.6 along b, with a harmonic mean of 12.9.", "The mean plasma frequency is 2.43 eV for the majority spin and 2.69 eV for the minority spin, which add in squares. In these sums the two spins have 0.14 and 0.49 states per eV and atom, with root-mean-square velocities of 4.44 and 2.64 × 10⁵ m/s. With one relaxation time, the current's spin polarisation is 10%, in favour of the minority spin.", "The remaining notes are on the crystal's structure and ground state.", "The crystal's relaxation moved far from the starting structure."]}, "run_times": {"this_property": ["r²SCAN single point with band energies, 6 runs (8 atoms, 900 k-points, spin-polarised): from 15 s (bands at 126 k-points) to 29 s (bands at 320 k-points) on 16 vCPUs (AMD EPYC), summing to 2.2 min.", "BoltzTraP2, band interpolation and Boltzmann transport, 3 runs (8 atoms, 16 bands): from 4 s (126 irreducible k-points) to 12 s (844 irreducible k-points) on 4 vCPUs (AMD EPYC), summing to 21 s.", "Together these used 36 vCPU-minutes."]}}